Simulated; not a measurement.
{"title": "CH₃* → CH₃(g), at a surface C atom on otherwise H-covered diamond(111)", "sort": "desorption of a radical", "process": "epitaxy on diamond from the vapour, or its doping, pretreatment or contamination", "equation": "CH₃* → CH₃(g)", "surface": "H-covered diamond(111): unreconstructed. Each dangling bond bears H, except at the reacting site. The site is two neighbouring top atoms (C and C), of which the first bears CH₃ and the second H. The step takes place at the first of those two atoms. In the equation, * marks a group on the surface.", "series": [{"series": "desorption of a radical, as the reaction changes (crystal: diamond; face: (111); cover of the other sites: H; other atom's group: H; at a surface C atom)", "what_changes": "the reaction", "here": "CH₃* → CH₃(g)"}, {"series": "desorption of a radical, as the face changes (reaction: CH₃* → CH₃(g); crystal: diamond; cover of the other sites: H; other atom's group: H; at a surface C atom)", "what_changes": "the face", "here": "(111)"}], "method": {"slab": "The slab has 6 atomic layers, and was built at the bulk's r²SCAN+rVV10 lattice constants. Its lowest two layers are held, as is the underside's ending of H. The top's reconstruction and cover were chosen, and weren't tested against others. For this record DFT relaxed all but the 48 held atoms of the slab's 131 (C₉₇H₃₄), in a periodic cell of 10.06 by 10.06 Å at 120° (0.88 nm²) that is 20 Å high.", "dft": "Plane-wave PAW DFT in our DFT code, with a cutoff of 510 eV (around which the plane waves fade out), a 2×2 mesh of k-points shifted from Γ by 0.5 and 0.5 of a step, Gaussian smearing of 0.02 eV and a dipole correction. Each gas is one molecule in a box, at the same cutoff. Structures were converged on r²SCAN+rVV10's own forces, to 0.03 eV/Å unless a doubt says otherwise, by our optimiser, in which a learned potential only chooses the next point. Each energy is then a single point with a search for lower electronic states, magnetic ones included. The values in HSE06-D3(BJ), rev-vdW-DF2, RPBE and ωB97M-V are such single points on r²SCAN+rVV10's structures, and not those methods' own minima or saddles. RPBE has no dispersion term, so can put a state that dispersion binds, as it does a large adsorbed molecule, far too high.", "search": "Where a state's sites or forms were searched, that was done with the potential PET-MAD (PET-MAD-S 1.6, learned from r²SCAN without spin), with D3(BJ) added. DFT relaxed the lowest few, and its lowest is given, passing over any that were seen to have split or swapped atoms. A lower form may exist."}, "known_errors": ["Too few measurements were found to check this sort of step. Against the measured barrier to methyl's desorption from GaAs(001), whose face and coverage needn't be ours, r²SCAN+rVV10 was 0.37 eV too low (19% of its size). On the same structures the error was 0.26 eV (13%) in HSE06-D3(BJ), 0.36 eV (18%) in rev-vdW-DF2, 0.74 eV (38%) in RPBE.", "On our structures, mostly of non-metals, VASP's single points repeated 133 of r²SCAN+rVV10's barriers to 0.008 eV on average (1% of their mean size), and 159 reaction energies to 0.012 eV (1%). A finer k-mesh moved such values by under 0.01 eV on average (under 1%), and by 0.17 eV at most.", "Energies are electronic ones, extrapolated to no smearing, with no zero-point, thermal or entropy terms and no spin–orbit coupling. They hold for this slab and coverage, and the slab's size wasn't varied for this case."], "values": [{"quantity": "desorption energy", "definition": "The energy that it takes to break the C–C bond and carry the radical to the gas, with the surface relaxed before and after. No path between the two was calculated.", "eV": {"r²SCAN+rVV10": 3.42, "HSE06-D3(BJ)": 3.68, "rev-vdW-DF2": 3.67, "RPBE": 2.88, "ωB97M-V": 3.93}, "agreement": "The slab's 4 methods with dispersion agree on the sign, and span 0.51 eV, or 15% of r²SCAN+rVV10's value. RPBE, without dispersion, has the same sign as r²SCAN+rVV10."}], "states": {"about": "All of these are r²SCAN+rVV10's, unless a key names another method. An atom's number is its place in the cell, and a bonded neighbour is any atom within about 1.3 times the sum of the covalent radii, which at a saddle can be a mere contact. Atoms' moments are Hirshfeld's. A slab's gap and edges are those of the whole thin slab at its k-points, surface states and underside included, so they aren't the material's own. Those points omit Γ, so they can overstate even the slab's gap, and serve only to compare states. Where a molecule has no bound empty level, its LUMO is a state of its box. The dipole is the whole cell's, and is positive where its positive end is on top.", "each": [{"state": "the surface before", "formula": "C₉₇H₃₄", "forms_relaxed_by_dft": 2, "bonded_neighbours_Å": {"C6": "C128 1.54, C23 1.55, C22 1.55, C18 1.55", "C128": "H130 1.09, H131 1.09, H129 1.09, C6 1.54"}, "bader_charges_e": {"C6": 0.03, "C128": 0.02}, "gap_eV": {"r²SCAN+rVV10": 3.35, "HSE06-D3(BJ)": 3.77}, "band_edges_from_the_vacuum_eV": {"r²SCAN+rVV10": {"highest_filled": -3.92, "lowest_empty": -0.56}, "HSE06-D3(BJ)": {"highest_filled": -4.36, "lowest_empty": -0.59}}, "dipole_e_Å": -0.03, "positions_Å": "C6 2.52 2.90 11.75; C18 2.52 1.45 11.21; C22 1.26 3.63 11.21; C23 3.77 3.63 11.21; C128 2.52 2.90 13.30; H129 2.55 3.91 13.71; H130 1.63 2.43 13.71; H131 3.37 2.37 13.71"}, {"state": "the surface after", "formula": "C₉₆H₃₁", "forms_relaxed_by_dft": 2, "bonded_neighbours_Å": {"C6": "C18 1.50, C22 1.50, C23 1.50"}, "bader_charges_e": {"C6": -0.09}, "moments_muB": {"cell": 1.0, "C6": 0.59}, "gap_eV": {"r²SCAN+rVV10": 2.29, "HSE06-D3(BJ)": 3.02}, "band_edges_from_the_vacuum_eV": {"r²SCAN+rVV10": {"highest_filled": -4.1, "lowest_empty": -1.81}, "HSE06-D3(BJ)": {"highest_filled": -4.5, "lowest_empty": -1.48}}, "dipole_e_Å": -0.12, "positions_Å": "C6 2.52 2.90 11.58; C18 2.52 1.46 11.21; C22 1.26 3.63 11.21; C23 3.77 3.63 11.21"}, {"state": "CH₃ in the gas", "formula": "CH₃", "bonded_neighbours_Å": {"C1": "H4 1.08, H3 1.08, H2 1.08"}, "bader_charges_e": {"C1": -0.1}, "moments_muB": {"molecule": 1.0, "C1": 0.82}, "homo_lumo_gap_eV": {"r²SCAN+rVV10": 3.84, "HSE06-D3(BJ)": 4.4}}]}, "run_times": ["relaxations with the learned potential PET-MAD and D3(BJ), 2 runs (127 to 131 atoms): 31 to 36 s each on 8 vCPUs (AMD EPYC, Intel Xeon).", "r²SCAN+rVV10 relaxation in our DFT code, with the learned potential PET-MAD choosing the steps, 4 runs (127 to 131 atoms): 52 to 81 s each on 16 vCPUs (AMD EPYC, AMD EPYC 9755, Intel Xeon 6975P-C).", "r²SCAN+rVV10 single point in our DFT code, with a search for lower electronic states, 4 runs (127 to 131 atoms): 56 to 84 s each on 16 vCPUs (AMD EPYC, Intel Xeon).", "rev-vdW-DF2 single point in our DFT code, with a search for lower electronic states, 2 runs (127 to 131 atoms): 51 to 61 s each on 16 vCPUs (AMD EPYC, Intel Xeon).", "RPBE single point in our DFT code, with a search for lower electronic states, 2 runs (127 to 131 atoms): 32 to 78 s each on 16 vCPUs (AMD EPYC, Intel Xeon).", "HSE06-D3(BJ) single point in our DFT code, with a search for lower electronic states (131 atoms): 667 s on 16 vCPUs (Intel Xeon).", "ωB97M-V single point in our DFT code, with a search for lower electronic states (131 atoms): 543 s on 16 vCPUs (AMD EPYC).", "HSE06-D3(BJ) single point in our DFT code, with a search for lower electronic states (127 atoms): 18 s on one H200.", "ωB97M-V single point in our DFT code, with a search for lower electronic states (127 atoms): 31 s on one H200.", "r²SCAN+rVV10 relaxation of a molecule in our DFT code, with the learned potential PET-MAD choosing the steps (4 atoms): 38 s on 8 vCPUs (AMD EPYC).", "r²SCAN+rVV10 single point of a molecule in our DFT code, with a search for lower electronic states (4 atoms): 19 s on 8 vCPUs (AMD EPYC).", "rev-vdW-DF2 single point of a molecule in our DFT code, with a search for lower electronic states (4 atoms): 12 s on 8 vCPUs (AMD EPYC).", "RPBE single point of a molecule in our DFT code, with a search for lower electronic states (4 atoms): 8 s on 8 vCPUs (AMD EPYC).", "HSE06-D3(BJ) single point of a molecule in our DFT code, with a search for lower electronic states (4 atoms): 12 s on 8 vCPUs (AMD EPYC).", "ωB97M-V single point of a molecule in our DFT code, with a search for lower electronic states (4 atoms): 27 s on 8 vCPUs (AMD EPYC)."]}